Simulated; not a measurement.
{"formula": "Ba2Pd3AuSn4", "space_group": "P-4m2", "property": "orbital make-up of the electronic states", "method": {"name": "r²SCAN, with Löwdin's projections of the states", "program": "our DFT code", "known_error": "In our tests on 61 crystals, our DFT code and VASP agreed within 0.05 eV on a centre and 1 point on a share nine times in ten, but another choice of orbitals often changes a share by 10 to 60% of itself, and typically moves a centre by 0.1 eV, or by 0.3 for an early metal's d and 0.7 for a metal's p."}, "notes": ["Our DFT code projects the states on free atoms' orbitals, made orthogonal by Löwdin's method, and our own script averages over energy, so counts and shares are approximate.", "A shell's centre is the mean energy of the middle 80% of its filled states, over all its element's atoms, and its marks are the means around their 10% and 90% points. Its count includes its share of the bonds, so a formally empty shell has one too.", "Energies are from the Fermi level, and states are counted down to −12 eV, or −17 for Ba 5p, Sn 5s and Sn 5p. A shell may have gaps between its marks, so its centre is a mean and needn't be a level. Weight in a distant band can pull a mark far out, and the centre too.", "Densities of states are of both spins, and are converged to about 5%, except beside narrow peaks and in dips. Those at the Fermi level are averaged over about 0.1 eV, so beside a steep edge they take in its tail.", "The rest of the states lies in shells that aren't named, such as most elements' outer s, or in no orbital, as between the atoms. Most metals' empty p shells aren't projected on, so their neighbours' counts and shares take in part of that weight.", "The empty d shell of Ba is projected on for the shares, and not for the counts.", "The d shell of Ba is wide enough to take in part of the neighbours' states, so its weight at the Fermi level can be too high.", "These states are calculated without spin–orbit coupling, which would split Au 5d, Ba 5p and Sn 5p."], "values": {"filled_shells": {"Ba 5p": {"electrons_per_atom": 6.0, "centre_eV": -13.47, "lower_mark_eV": -13.6, "upper_mark_eV": -12.8}, "Pd 4d": {"electrons_per_atom": 9.4, "centre_eV": -3.06, "lower_mark_eV": -4.2, "upper_mark_eV": -1.8}, "Au 5d": {"electrons_per_atom": 9.7, "centre_eV": -4.89, "lower_mark_eV": -5.6, "upper_mark_eV": -3.6}, "Sn 5s": {"electrons_per_atom": 1.6, "centre_eV": -7.3, "lower_mark_eV": -8.9, "upper_mark_eV": -2.1}, "Sn 5p": {"electrons_per_atom": 3.0, "centre_eV": -2.57, "lower_mark_eV": -5.9, "upper_mark_eV": -0.4}}, "states_at_the_fermi_level_per_eV_per_atom": 0.5, "mean_states_per_eV_per_atom_in_ranges_from_the_fermi_level": {"−1.5 to 0 eV": 0.54, "−0.3 to 0 eV": 0.55, "0 to 0.3 eV": 0.5, "0 to 1.5 eV": 0.41}, "shares_at_the_fermi_level_percent": {"Sn 5p": 49, "Ba 5d": 22, "Pd 4d": 15, "Sn 5s": 4, "Au 5d": 3, "the rest": 7}, "states_at_the_fermi_level_per_eV_per_atom_of_its_element": {"Ba 5d": 0.55, "Pd 4d": 0.25, "Au 5d": 0.12, "Sn 5s": 0.047, "Sn 5p": 0.61}}, "structure": {"cell": {"a": 4.776, "c": 10.905}, "sites": [["Ba", "2g", 0, 0.5, 0.247], ["Pd", "1a", 0, 0, 0], ["Pd", "2g", 0, 0.5, 0.6236], ["Au", "1b", 0.5, 0.5, 0], ["Sn", "1c", 0.5, 0.5, 0.5], ["Sn", "1d", 0, 0, 0.5], ["Sn", "2g", 0, 0.5, 0.8747]], "relaxed_in": "r²SCAN", "starting_structure": "a calculated one from the Alexandria database"}, "ground_state": {"method": "r²SCAN", "program": "our DFT code", "energy_above_hull_meV_per_atom": 7, "magnetic_order": "none"}, "notes_on_the_results": {"notes": ["Within 1.5 eV of the Fermi level the density of states, per eV and atom and averaged over about 0.1 eV, is highest (0.63) at −0.30 eV. Within 1.5 eV of the Fermi level it is lowest (0.23) at the upper end of that range."]}, "run_times": {"this_property": ["Our DFT code, r²SCAN single point with density of states, 2 runs (10 atoms, 256 k-points, 1,176-point k-mesh for the density of states): 45 to 55 s each on 16 vCPUs (AMD EPYC).", "Of these, the runs added for the analysis of the shells (methods run: r²SCAN) used 12 vCPU-minutes.", "Of these, the runs added for the analysis of the Fermi level (methods run: r²SCAN) used 15 vCPU-minutes.", "A calculation may also rest on runs that weren't added for it."]}}